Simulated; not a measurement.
{"fragment": "NH2NH", "formula": "H3N2", "covered_by": "Me-amd*, 4 in the cell, or 2.5 a nm²", "abbreviations": {"Me-amd": "N,N'-dimethylacetamidinate, C4H9N2"}, "face": "Rh(111)", "about": "Part of a network of reactions for the thermal atomic layer deposition of Rh on itself. The slab was cut from the crystal at rev-vdW-DF2's lattice (a = 3.811 Å), and is 6.6 Å thick, with its lowest 50% of atoms held. In rev-vdW-DF2's tests of this slab with Cl, CO and an adatom, a finer k-mesh than the energies' moved an energy of adsorption by up to 0.01 eV (0.6%), a wider cell (where the site was the same) by 0.04 eV (2.1%), and more held layers by 0.06 eV (3.0%), where the percentages are of those energies' mean size. The clean slab has no moment in rev-vdW-DF2, but r²SCAN+rVV10 has a magnetic state that is 3 meV an atom lower, which isn't used.", "method": "Plane-wave PAW DFT in our DFT code. rev-vdW-DF2 made the structures and vibrations, from starts that learned potentials proposed, and r²SCAN+rVV10, optB88-vdW and RPBE are single points on those structures. optB88-vdW is close kin to rev-vdW-DF2, so their agreement shows little. RPBE has no dispersion, so it binds large fragments too weakly, to the slab and to each other. A star marks what is adsorbed. Energies are electronic, with no zero-point energy unless they say so. PET-MAD ran with D3 dispersion. The slab is Rh100, with its lowest 50 atoms held, in a cell of 1.57 nm² by 25 Å, with a dipole correction. Its k-mesh is 2×2 shifted for structures and 3×3 for energies, which are extrapolated from a Gaussian smearing of 0.2 eV. Each energy had a search for lower electronic states. rev-vdW-DF2's also tested for a magnet, and the other methods have spin only where it found one. In a bond or a structure the slab's atoms are marked (s) and the layer's (l), and z is from the slab's highest atom under the layer alone. Atoms count as bonded within 1.22 times the sum of their covalent radii plus 0.1 Å, and hollows of different stacking aren't told apart. Wavenumbers are with the slab held still, so by the reduced mass the stretch of a bond to one of its atoms is too low, by up to about half where that atom is much the lighter. The layer is held still too, so the stretch of a heavy atom's bond to one of its light atoms can be several times too low. The layer's copies are spectators, and whatever the equation names is added to them. Every structure has that same count, which stay whole on the slab but are arranged anew, and its energy is taken against the layer alone, as its own search arranged it, which needn't be the lowest way. What is added can squeeze the spectators into the rest of a small cell, which can cost more than on a wide face at this coverage. Only a metal atom that is added, bare or in a complex, may bond to spectators, and not if one of its ligands is their like. Any other bond to one counts as another species, and so as another step. Whether such a layer would form, or last at a process's temperature, isn't tested here.", "the_layer_alone_in_rev-vdW-DF2": {"copies_by_their_bonds": {"N to 1 Rh (×2)": 4}}, "known_errors": ["Against 9 binding energies of H, O and small molecules on Ru, Rh and Ir, derived from measurements, the mean absolute error was 0.33 eV (29% of the mean size) in rev-vdW-DF2, 0.49 (43%) in r²SCAN+rVV10, 0.33 (29%) in optB88-vdW and 0.29 (25%) in RPBE. In rev-vdW-DF2, all of them were too strong. RPBE's error is mostly that of NH₃ and two alkanes, which it binds too weakly or not at all. In rev-vdW-DF2, 7 differences between them of over 0.2 eV (0.61 on average) were 25% off, and 100% had the right sign. So rev-vdW-DF2 missed our pass mark (0.2 eV and 25%, with differences under 50% off and 85% right in sign). Trends between faces are barely tested. No measured case had a halogen, a precursor or a large ligand, or was on Mo or a compound.", "That check is of clean faces. Among spectators only two values were checked, water's binding among O on Ru and CO's barrier to burning among O on Rh (with 0.44 of a layer, against the measured 0.5), and the mean absolute error was 0.18 eV (20% of the mean size) in rev-vdW-DF2, 0.33 (37%) in r²SCAN+rVV10, 0.18 (21%) in optB88-vdW and 0.27 (30%) in RPBE. These are too few for a pass.", "A lower arrangement may exist. A fragment that is no step's reactant has seldom had such a start.", "Of 161 random states and tops on covered faces, a search twice as long from another seed found one lower by over 0.1 eV for 29 (18%), by 1.12 eV at most, and only a higher one for 25. It found one for 1 of the 2 that had none.", "In 14 random cases with no spin in the narrower cells, VASP's r²SCAN+rVV10 gave the saddles' heights over their two ends within 0.008 eV of this program's on average (1.0% of their mean size), and 0.04 eV at worst."], "search": "The learned potential PET-MAD relaxed 73 starts, and then 32 changes to the lowest. Another learned potential relaxed the lowest again. DFT relaxed 4 of the proposed structures.", "reaction": "2 NH3(g) → NH2NH* + 1.5 H2(g)", "its_energy_eV": {"covered": {"rev-vdW-DF2": 0.72, "r²SCAN+rVV10": 0.67, "optB88-vdW": 0.71, "RPBE": 2.12, "range": "1.45 eV, 137% of their mean size (0.05 eV without RPBE)", "signs": "agree"}, "clean": {"rev-vdW-DF2": 0.45, "r²SCAN+rVV10": 0.42, "optB88-vdW": 0.47, "RPBE": 1.5}}, "rise_from_the_clean_face_eV": {"rev-vdW-DF2": 0.27, "r²SCAN+rVV10": 0.25, "optB88-vdW": 0.24, "RPBE": 0.61, "range": "0.37 eV, 108% of their mean size (0.03 eV without RPBE)", "signs": "agree"}, "in_rev-vdW-DF2": {"bonded": "N to 2 Rh; N to 1 Rh", "bonded_on_the_clean_face": "N to 2 Rh; N to 1 Rh", "bonds_to_the_slab_Å": {"N1–Rh(s)": [2.07, 2.07], "N3–Rh(s)": [2.12]}, "own_bonds_Å": {"N1–H2": 1.03, "N1–N3": 1.44, "N3–H4": 1.03, "N3–H5": 1.03}, "bader_charge_e": -0.17, "bader_charges_e": {"N1": -0.64, "H2": 0.35, "N3": -0.68, "H4": 0.4, "H5": 0.4}, "work_function_eV": {"the_layer_alone": 3.09, "with_it": 2.87}, "wavenumbers_cm-1": "229 241 343 384 474 614 692 891 1031 1245 1255 1485 3198 3295 3318", "to_the_nearest_spectators_Å": ["H5–N(l) 2.10", "H4–N(l) 2.11", "H2–H(l) 2.94"], "structure_Å": "N1 0.00 0.00 1.50; H2 -0.54 -0.33 2.31; N3 1.21 0.68 1.89; H4 0.99 1.55 2.40; H5 1.86 0.03 2.36; Rh(s) 0.43 -1.26 -0.08; Rh(s) -0.89 1.02 -0.07; Rh(s) 1.88 1.09 -0.09; N(l) 3.26 -1.50 2.05; N(l) 0.35 3.54 2.06; H(l) -3.31 -0.74 3.20"}, "notes": ["Some of the clean face's values are from a cell of another width."], "run_times": ["a search for a fragment's layers with the learned potential PET-MAD (220 atoms): 6,507 s on 16 vCPUs (AMD EPYC).", "anneals by molecular dynamics, and relaxations with a learned potential, and not DFT (160 atoms): 91 s on one shared H100.", "relaxations with a learned potential, and not DFT, 2 runs (160 to 165 atoms): 2 to 3 s each on one shared H100.", "rev-vdW-DF2 relaxation of a slab in our DFT code, 8 runs (160 to 165 atoms): 246 to 739 s each on 16 vCPUs (AMD EPYC, Intel Xeon).", "rev-vdW-DF2 single point on a slab in our DFT code, with a search for lower electronic states, 3 runs (160 to 165 atoms): 145 to 1,406 s each on 16 vCPUs (AMD EPYC, Intel Xeon).", "a search for a fragment's poses with the learned potential PET-MAD (105 atoms): 168 s on 16 vCPUs (AMD EPYC).", "a search for a fragment's poses among spectators with the learned potential PET-MAD (165 atoms): 920 s on 16 vCPUs (AMD EPYC).", "r²SCAN+rVV10 single point on a slab in our DFT code, with a search for lower electronic states, 2 runs (160 to 165 atoms): 426 to 526 s each on 16 vCPUs (AMD EPYC, Intel Xeon).", "optB88-vdW single point on a slab in our DFT code, with a search for lower electronic states, 2 runs (160 to 165 atoms): 123 to 151 s each on 16 vCPUs (AMD EPYC).", "RPBE single point on a slab in our DFT code, with a search for lower electronic states, 2 runs (160 to 165 atoms): 124 to 175 s each on 16 vCPUs (AMD EPYC, Intel Xeon).", "rev-vdW-DF2 force constants of an adsorbate by finite differences in our DFT code (165 atoms): 1,453 s on 16 vCPUs (Intel Xeon)."]}